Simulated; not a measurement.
{"formula": "V2IBr5", "space_group": "P1", "property": "altermagnetism and spin splitting", "method": {"name": "r²SCAN+U+rVV10 (U = 1 eV on V)", "program": "dft", "known_error": "Its classing of a given order agreed with a second analysis for all 137 antiferromagnets in our tests, so it is as sure as the calculated order and structure."}, "notes": ["The values leave out spin–orbit coupling.", "The remaining notes are on the crystal's structure and ground state.", "In our tests on five chlorides and bromides, the gap in r²SCAN with a U was up to 1.5 eV too narrow.", "r²SCAN+U+rVV10 can choose the wrong magnetic order, or give one to a crystal that really has none.", "With a U, an order of the d orbitals can distort a crystal far more than it really does."], "values": {"is_altermagnet": false, "largest_spin_moment_within_a_sphere_μB": 1.82}, "structure": {"cell": {"a": 6.264, "b": 6.576, "c": 6.584, "alpha": 118.43, "beta": 90.86, "gamma": 90.09}, "sites": [["V", "1a", 0, 0, 0], ["V", "1a", 0.4955, 0.9993, 0.0002], ["I", "1a", 0.7441, 0.3336, 0.333], ["Br", "1a", 0.243, 0.9877, 0.3003], ["Br", "1a", 0.2477, 0.2998, 0.9892], ["Br", "1a", 0.2516, 0.6976, 0.698], ["Br", "1a", 0.747, 0.7007, 0.0082], ["Br", "1a", 0.7521, 0.0084, 0.701]], "relaxed_in": "r²SCAN+U+rVV10 (U = 1 eV on V)", "starting_structure": "a calculated one from the Open Quantum Materials Database"}, "ground_state": {"method": "r²SCAN+U+rVV10", "program": "dft", "energy_above_hull_meV_per_atom": 41, "magnetic_order": "antiferromagnetic"}, "notes_on_the_results": {"notes": ["In the calculated order, spins are opposed in all of the V1–V2 pairs at 3.10 Å and in all at 3.16 Å. An element's sites are numbered as they come in the structure. The real crystal's pattern can be another.", "It isn't an altermagnet, since a translation takes one spin's atoms to the other's, which makes the two spins' bands the same at every k-point. None of the orders that were searched is one.", "The remaining notes are on the crystal's structure and ground state.", "The crystal's structure is within 0.1 Å of space group Cm.", "The crystal's relaxation began in space group Amm2 with 8 atoms in the primitive cell, and didn't keep that symmetry."]}}